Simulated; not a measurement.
{"formula": "Sc6FeRh5", "space_group": "Immm", "property": "orbital make-up of the electronic states", "method": {"name": "r²SCAN, with Löwdin's projections of the states", "program": "our DFT code", "known_error": "In our tests on 61 crystals, our DFT code and VASP agreed within 0.05 eV on a centre and 1 point on a share nine times in ten, but another choice of orbitals often changes a share by 10 to 60% of itself, and typically moves a centre by 0.1 eV, or by 0.3 for an early metal's d and 0.7 for a metal's p."}, "notes": ["Our DFT code projects the states on free atoms' orbitals, made orthogonal by Löwdin's method, and our own script averages over energy, so counts and shares are approximate.", "A shell's centre is the mean energy of the middle 80% of its filled states, over all its element's atoms, and its marks are the means around their 10% and 90% points. Its count includes its share of the bonds, so a formally empty shell has one too.", "Energies are from the Fermi level, and states are counted down to −12 eV, or −17 for Sc 3d. A shell may have gaps between its marks, so its centre is a mean and needn't be a level. Weight in a distant band can pull a mark far out, and the centre too.", "Densities of states are of both spins, and are converged to about 5%, except beside narrow peaks and in dips. Those at the Fermi level are averaged over about 0.1 eV, so beside a steep edge they take in its tail.", "The rest of the states lies in shells that aren't named, such as most elements' outer s, or in no orbital, as between the atoms. Most metals' empty p shells aren't projected on, so their neighbours' counts and shares take in part of that weight.", "The d shell of Sc is wide enough to take in part of the neighbours' states, so its weight in the filled states and at the Fermi level can be too high.", "The remaining notes are on the crystal's structure and ground state.", "r²SCAN puts the magnetic metals Cr, Fe and Co too low in energy beside many of their compounds, so one that has been made can seem unstable, most of all where that element is among its competing phases.", "r²SCAN can give a metal moments that are too large, or that the real one lacks, and can choose the wrong order."], "structure": {"cell": {"a": 4.516, "b": 6.397, "c": 13.543}, "sites": [["Sc", "4g", 0, 0.2452, 0], ["Sc", "8l", 0, 0.2525, 0.3357], ["Fe", "2b", 0, 0.5, 0.5], ["Rh", "2c", 0.5, 0.5, 0], ["Rh", "4i", 0, 0, 0.1672], ["Rh", "4j", 0.5, 0, 0.3329]], "relaxed_in": "r²SCAN", "starting_structure": "a calculated one from the Alexandria database"}, "values": {"filled_shells": {"Sc 3d": {"electrons_per_atom": 1.8, "centre_eV": -2.3, "lower_mark_eV": -3.9, "upper_mark_eV": -0.5}, "Fe 3d": {"electrons_per_atom": 7.0, "centre_eV": -1.06, "lower_mark_eV": -2.4, "upper_mark_eV": -0.5}, "Rh 4d": {"electrons_per_atom": 8.4, "centre_eV": -2.78, "lower_mark_eV": -3.9, "upper_mark_eV": -1.6}}, "states_at_the_fermi_level_per_eV_per_atom": 0.26, "mean_states_per_eV_per_atom_in_ranges_from_the_fermi_level": {"−1.5 to 0 eV": 0.8, "−0.3 to 0 eV": 0.37, "0 to 0.3 eV": 0.25, "0 to 1.5 eV": 0.59}, "shares_at_the_fermi_level_percent": {"Sc 3d": 37, "Rh 4d": 21, "Fe 3d": 10, "the rest": 33}, "states_at_the_fermi_level_per_eV_per_atom_of_its_element": {"Sc 3d": 0.19, "Fe 3d": 0.32, "Rh 4d": 0.13}}, "ground_state": {"method": "r²SCAN", "program": "our DFT code", "energy_above_hull_meV_per_atom": 47, "magnetic_order": "antiferromagnetic"}, "notes_on_the_results": {"notes": ["Within 1.5 eV of the Fermi level the density of states, per eV and atom and averaged over about 0.1 eV, is highest (1.30) at −1.10 eV. Within 1.5 eV of the Fermi level it is lowest (0.24) at +0.10 eV."]}, "run_times": {"this_property": ["Our DFT code, r²SCAN single point with density of states (24 atoms, 180 k-points, 900-point k-mesh for the density of states, spin-polarised): 3.6 min on 16 vCPUs (AMD EPYC)."]}}